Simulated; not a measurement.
{"formula": "Tl2NiCl5", "space_group": "P4/mmm", "property": "altermagnetism and spin splitting", "method": {"name": "r²SCAN+U+rVV10 (U = 2.4 eV on Ni)", "program": "dft", "known_error": "Its classing of a given order agreed with a second analysis for all 137 antiferromagnets in our tests, so it is as sure as the calculated order and structure."}, "notes": ["These values belong to the calculated collinear order, which may well not be the real one, and another order would have others.", "The values leave out spin–orbit coupling.", "The remaining notes are on the crystal's structure and ground state.", "In our tests on five chlorides and bromides, the gap in r²SCAN with a U was up to 1.5 eV too narrow.", "r²SCAN+U+rVV10 can choose the wrong magnetic order, or give one to a crystal that really has none."], "values": {"is_altermagnet": false, "largest_spin_moment_within_a_sphere_μB": 1.1}, "structure": {"cell": {"a": 6.647, "c": 4.855}, "sites": [["Tl", "2e", 0, 0.5, 0.5], ["Ni", "1a", 0, 0, 0], ["Cl", "1b", 0, 0, 0.5], ["Cl", "4j", 0.2392, 0.2392, 0]], "relaxed_in": "r²SCAN+U+rVV10 (U = 2.4 eV on Ni)", "starting_structure": "a calculated one from the Alexandria database"}, "ground_state": {"method": "r²SCAN+U+rVV10", "program": "dft", "energy_above_hull_meV_per_atom": 153, "magnetic_order": "antiferromagnetic"}, "notes_on_the_results": {"notes": ["In the calculated order, spins are opposed in all of the Ni–Ni pairs at 4.85 Å and in half at 6.65 Å. The real crystal's pattern can be another.", "It isn't an altermagnet, since a translation takes one spin's atoms to the other's, which makes the two spins' bands the same at every k-point. None of the orders that were searched is one."]}}